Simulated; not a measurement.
{"formula": "CdIn4As4Se", "space_group": "R3m", "property": "Seebeck coefficient against doping and temperature", "of": {"carriers": "holes"}, "method": {"name": "Boltzmann equation at a constant relaxation time, on HSE06's bands with spin–orbit coupling, as our own script fitted them to its levels and r²SCAN's", "program": "The DFT code and BoltzTraP2 26.3.1", "known_error": "In our tests on five undoped semimetals at 300 K, it had the wrong sign in two, and missed the measured coefficients by 8 to 79 μV/K, while it gave another, Fe₂VAl, a false gap of about 1 eV. In later tests with the DFT code on ScAs and WSi₂, whose bands overlap by over 1 eV, it had the right signs, and missed their small coefficients by up to 7 μV/K. In our tests on 16 doped crystals with gaps under 1 eV in r²SCAN, it missed 66 measured coefficients by 20 μV/K in the median, and nine in ten by under 70. Our checks add no k-points between the lines that a note describes, so a value can occasionally be off by several times what they show, above all where many bands cross near an edge, as in a supercell."}, "notes": ["The undoped values hang on the gap, and the coefficient above all on the assumption that electrons and holes have the same relaxation time. At 300 K they hold only for a perfect crystal, since a real one's defects can outnumber so few carriers.", "Each mass is that of one parabolic band with as many holes and the same conductivity or Seebeck coefficient. Those are of the holes alone, and count the undoped crystal's own among them.", "While one sign of carrier conducts, the coefficient depends on how the relaxation time changes with energy, and not on its length. The second set of values has scattering in proportion to the density of states, which in doped crystals missed measurements by more, nearly always falling short, and sometimes had the wrong sign.", "Doping only moves the Fermi level in the static crystal's bands, which is crude at 10²¹ per cm³. Phonon drag and polarons are left out, and whether the crystal can be so doped or so heated isn't calculated."], "caution": "Some of these results are doubtful; see the notes after them.", "values": {"net_doping_per_cm3": [1e+18, 1e+19, 1e+20, 1e+21], "seebeck_coefficient_microvolt_per_K": {"300 K": [353, 169, 69, 38], "600 K": [316, 280, 137, 69], "900 K": [-128, 296, 199, 97]}, "seebeck_coefficient_with_scattering_by_density_of_states_microvolt_per_K": {"300 K": [291, 109, 20, 16], "600 K": [-336, 141, 56, 26], "900 K": [-217, -238, 70, 36]}, "seebeck_coefficient_by_axis_microvolt_per_K": {"a": {"300 K": [352, 168, 65, 32], "600 K": [350, 275, 130, 61], "900 K": [-84, 305, 190, 91]}, "c": {"300 K": [408, 246, 145, 63], "600 K": [-104, 394, 224, 103], "900 K": [-255, 201, 295, 126]}}, "conductivity_over_relaxation_time_1e18_per_ohm_m_s": {"300 K": [0.087, 0.74, 3.8, 29], "600 K": [0.063, 0.5, 3.6, 29], "900 K": [0.29, 0.44, 3.4, 28]}, "conductivity_over_relaxation_time_by_axis_1e18_per_ohm_m_s": {"a": {"300 K": [0.13, 1.1, 5.4, 36], "600 K": [0.088, 0.72, 5.1, 35], "900 K": [0.32, 0.6, 4.7, 34]}, "c": {"300 K": [0.0038, 0.034, 0.59, 16], "600 K": [0.014, 0.055, 0.71, 16], "900 K": [0.22, 0.11, 0.89, 16]}}, "undoped_seebeck_coefficient_microvolt_per_K": {"300 K": -456, "600 K": -260, "900 K": -191}, "undoped_seebeck_coefficient_with_scattering_by_density_of_states_microvolt_per_K": {"300 K": -572, "600 K": -274, "900 K": -180}, "undoped_seebeck_coefficient_by_axis_microvolt_per_K": {"a": {"300 K": -392, "600 K": -230, "900 K": -169}, "c": {"300 K": -624, "600 K": -337, "900 K": -246}}, "undoped_conductivity_over_relaxation_time_1e18_per_ohm_m_s": {"300 K": 0.001, "600 K": 0.079, "900 K": 0.41}, "undoped_conductivity_over_relaxation_time_by_axis_1e18_per_ohm_m_s": {"a": {"300 K": 0.0011, "600 K": 0.085, "900 K": 0.44}, "c": {"300 K": 0.00083, "600 K": 0.067, "900 K": 0.35}}, "undoped_carriers_of_each_sign_per_cm3": {"300 K": 1300000000000000.0, "600 K": 1.3e+17, "900 K": 8.5e+17}, "fermi_level_below_the_valence_band_top_eV": {"300 K": [-0.05, 0.02, 0.14, 0.45], "600 K": [-0.17, -0.04, 0.11, 0.44], "900 K": [-0.28, -0.13, 0.07, 0.42]}, "conductivity_mass_in_electron_masses": {"300 K": [0.32, 0.38, 0.74, 0.97], "600 K": [0.54, 0.57, 0.78, 0.98], "900 K": [0.7, 0.71, 0.83, 1.0]}, "seebeck_mass_in_electron_masses": {"300 K": [0.34, 0.34, 0.51, 1.3], "600 K": [0.43, 0.44, 0.58, 1.2], "900 K": [0.56, 0.57, 0.69, 1.2]}, "highest_power_factor_over_relaxation_time_1e10_W_per_m_K2_s": {"300 K": 4.1, "600 K": 14, "900 K": 27}, "doping_at_that_power_factor_per_cm3": {"300 K": 9e+20, "600 K": 1e+21, "900 K": 1e+21}, "seebeck_coefficient_at_that_power_factor_microvolt_per_K": {"300 K": 39, "600 K": 69, "900 K": 97}, "with_a_coefficient_of_at_least_100_microvolt_per_K": {"highest_power_factor_over_relaxation_time_1e10_W_per_m_K2_s": {"300 K": 2.1, "600 K": 9.0, "900 K": 27}, "doping_at_that_power_factor_per_cm3": {"300 K": 1e+19, "600 K": 3e+20, "900 K": 9e+20}, "seebeck_coefficient_at_that_power_factor_microvolt_per_K": {"300 K": 172, "600 K": 100, "900 K": 101}}, "gap_of_these_bands_eV": 0.35}, "structure": {"cell": {"a": 4.299, "c": 52.852}, "sites": [["Cd", "3a", 0, 0, 0], ["In", "3a", 0, 0, 0.1983], ["In", "3a", 0, 0, 0.3986], ["In", "3a", 0, 0, 0.5978], ["In", "3a", 0, 0, 0.7984], ["As", "3a", 0, 0, 0.049], ["As", "3a", 0, 0, 0.2484], ["As", "3a", 0, 0, 0.4488], ["As", "3a", 0, 0, 0.8486], ["Se", "3a", 0, 0, 0.6474]], "relaxed_in": "r²SCAN+rVV10", "starting_structure": "a calculated one, made by putting other elements into a structure from the Materials Project or the Crystallography Open Database and relaxing it with the learned potential PET-OMat"}, "ground_state": {"method": "r²SCAN+rVV10", "program": "dft", "energy_above_hull_meV_per_atom": 8, "magnetic_order": "none"}, "notes_on_the_results": {"notes": ["The bands are r²SCAN's, corrected by a fit to HSE06's own levels at 46 k-points. Near the edges the fit misses a point that is left out of it by about 9 meV, on average.", "The bands have a gap of 0.35 eV, against a gap of 0.06 eV in r²SCAN with spin–orbit coupling. HSE06 was made self-consistent on a thin k-mesh, which can widen a narrow gap by about 0.05 eV.", "The sums count the calculated bands' states within 1.2 eV of the band edges, with BoltzTraP2's limit on the Fermi function's argument (fd._FD_XMAX) set to 60. For the second set, our script finds the mean squared velocity at each energy in bins of 0.005 meV, on up to eight randomly shifted k-meshes.", "BoltzTraP2 interpolated the bands from 412 k-points that symmetry leaves distinct, and misses further points near the edges by about 1 meV. The crystal's lattice planes lie up to 17.6 Å apart, so each k-point near a band edge was put on a line of 16 across the zone, at right angles to those planes. As a check, the sums were repeated with lines of half as many, and with a Fourier series that is smoother from one line to the next, each time with other random shifts. That changes the given tables of Seebeck coefficients and conductivities by 4% or less, with a coefficient's size taken as at least 86 μV/K and at most 500.", "The undoped crystal's own electrons and holes change the coefficient by 10 μV/K or more up to 10¹⁸ per cm³ at 600 K and up to 10¹⁹ at 900 K, and the second set's often at heavier doping and lower temperature too. Those values, of which some even have their sign reversed, hang on the gap, and on giving electrons and holes the same relaxation time.", "The values without an axis are for grains of all orientations side by side. It can conduct under 5% as well along c as it does at best, so the coefficient there is of little use, and a few carriers of the other sign can set it.", "The highest power factor is sought among the dopings of 10¹⁷ to 10²¹ per cm³ that give the coefficient the carriers' own sign, and leave the Fermi level within 0.5 eV of the gap. At 600 and 900 K it is still rising at one of those limits. At 300, 600 and 900 K its coefficient is under 100 μV/K in size, so the carriers' own conduction of heat would leave a poor thermoelectric.", "The remaining notes are on the crystal's structure and ground state.", "In r²SCAN+rVV10, a gap as narrow as this crystal's is often half the real one, or less."]}, "run_times": {"this_property": ["r²SCAN single point, 2 runs (10 atoms): 9 s (49 k-points) and 22 s (169 k-points) on 4 vCPUs (AMD EPYC).", "r²SCAN single point with band energies, 3 runs (10 atoms, 100 k-points): from 14 s (bands at 8 k-points) to 24 s (bands at 55 k-points) on 4 vCPUs (AMD EPYC), summing to 55 s.", "r²SCAN+SOC single point with band energies, 11 runs (10 atoms, 100 k-points): from 21 s (bands at 6 k-points) to 5.5 min (bands at 86 k-points) on 16 vCPUs, summing to 16 min.", "Gaussian-process model of a hybrid's correction to the bands, 4 runs: 1 to 2 s each on 4 vCPUs (Intel Xeon), summing to 5 s.", "HSE06+SOC single point with band energies, 3 runs (10 atoms, 16 k-points, light settings): from 5.4 min (bands at 12 k-points) to 7.3 min (bands at 18 k-points) on 16 vCPUs (AMD EPYC), summing to 18 min.", "BoltzTraP2, band interpolation and Boltzmann transport, 3 runs (10 atoms, 24 bands): from 45 s to 65 s (both of those: 412 irreducible k-points) on 4 vCPUs (Intel Xeon), summing to 2.8 min.", "Together these used 9.6 vCPU-hours."]}}